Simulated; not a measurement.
{"formula": "HfNb(PO4)3", "space_group": "R3c", "property": "band gap under pressure", "method": {"name": "r²SCAN, from cells of slightly less and more volume with the shape and atoms relaxed, at 0 K", "program": "dft", "known_error": "In our tests of r²SCAN on nine mostly stiff crystals without moments, the gap's dE/d ln V was on average 1.0 eV from the measured one and its dE/dP 7 meV per GPa, though a soft crystal's error per GPa can be many times that."}, "notes": ["The slopes leave out spin–orbit coupling, which can change them.", "The remaining notes are on the crystal's structure and ground state.", "In a wide-gap oxide of Ti, V, Nb, Ta, Mo or W, the gap in r²SCAN is typically 0 to 15% below the measured edge of absorption, by our tests."], "caution": "Some of these results are doubtful; see the notes after them.", "values": {"gap_slope_with_pressure_meV_per_GPa": null, "gap_slope_with_log_volume_eV": null, "least_direct_gap_slope_with_log_volume_eV": null, "hydrostatic_bulk_modulus_GPa": 79.5}, "structure": {"cell": {"a": 8.781, "c": 22.522}, "sites": [["Hf", "6a", 0, 0, -0.0016], ["Nb", "6a", 0, 0, 0.2155], ["P", "18b", 0.0564, 0.3813, 0.2745], ["O", "18b", 0.0231, 0.1967, 0.5534], ["O", "18b", 0.0439, 0.2003, 0.2647], ["O", "18b", 0.1453, 0.4602, 0.6179], ["O", "18b", 0.1739, 0.4665, 0.3295]], "relaxed_in": "r²SCAN", "starting_structure": "a calculated one from the Materials Project"}, "ground_state": {"method": "r²SCAN", "program": "dft", "energy_above_hull_meV_per_atom": 0, "band_gap_eV": 3.59, "band_gap_with_spin_orbit_eV": 3.57, "magnetic_order": "none"}, "notes_on_the_results": {"notes": ["With 2% less and more volume (steps of 0.02 in ln V), and the shape and atoms relaxed, the pressure changes by +1.23 and −1.95 GPa, which is a bulk modulus of 79.5 GPa. Each 1% of volume changes a by −0.06% and c by 1.12%.", "The r²SCAN gap changes by +40 meV when squeezed and by −57 meV when stretched. Those make no single slope. The squeezed side alone gives a dE/d ln V of −1.99 eV and the stretched side −2.86, and neither counts as a result.", "The least direct gap changes by +47 meV when squeezed and by −56 meV when stretched. Those make no single slope. The squeezed side alone gives a dE/d ln V of −2.35 eV and the stretched side −2.81, and neither counts as a result."]}, "run_times": {"this_property": ["r²SCAN relaxation in a fixed cell, 7 runs (34 atoms, 108 k-points): from 20 s (1 step) to 52 s (7 steps) on 16 vCPUs (AMD EPYC), summing to 5.0 min.", "r²SCAN single point with band energies, 3 runs (34 atoms, 25 k-points): from 16 s to 20 s (both of those: bands at 26 k-points) on 16 vCPUs (AMD EPYC), summing to 53 s.", "Together these used 94 vCPU-minutes."]}}